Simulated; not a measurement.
{"material": "amorphous Ge₄₈As₁₃Te₃₉", "nominal_atomic_percent": {"As": 13.0, "Ge": 48.0, "Te": 39.0}, "how_its_cells_were_made": "A learned potential (a NEP) cooled 6 melts of about 100 atoms (starting temperature 1200 K) at 0.7 K/ps, under 0.3 GPa, and another, PET-MAD, annealed them. VASP, in r²SCAN+rVV10 without spin, then relaxed each glass's atoms and volume at 0 K. The melts were cooled under a load, which was chosen to bring six trial glasses near their measured densities. So fast a quench leaves more disorder than a real glass has, and the composition may really crystallise or unmix.", "cell": "Number 1 of 6. One cell's values scatter about the glass's.", "atoms_in_the_cell": {"As": 12, "Ge": 47, "Te": 38}, "structure": {"method": "A learned potential's quench, last relaxed in r²SCAN+rVV10 by our DFT code.", "cubic_cell_side_angstrom": 14.082, "positions_angstrom": {"As": [[9.38, 7.19, 9.95], [8.12, 8.09, 11.89], [7.45, 5.9, 9.03], [6.5, 8.57, 10.06], [7.71, 12.13, 11.45], [7.73, 6.64, 6.7], [9.63, 5.09, 6.15], [8.24, 9.04, 6.92], [8.43, 1.42, 9.82], [7.56, 2.1, 7.51], [3.76, 2.27, 5.57], [8.87, 4.01, 8.24]], "Ge": [[8.28, 13.5, 0.71], [3.43, 13.9, 0.7], [1.39, 3.2, 6.2], [11.07, 12.39, 8.74], [11.86, 4.06, 9.65], [0.01, 10.41, 4.44], [10.93, 8.96, 1.46], [0.41, 4.19, 12.84], [12.74, 6.51, 4.78], [4.99, 1.28, 2.06], [5.84, 10.92, 10.47], [3.92, 13.86, 5.09], [10.83, 1.87, 9.12], [5.14, 2.47, 7.65], [0.05, 2.27, 4.3], [4.39, 3.3, 11.21], [4.57, 0.44, 8.93], [1.22, 8.9, 12.11], [8.89, 3.1, 1.96], [4.25, 4.4, 0.44], [3.63, 9.07, 12.74], [4.21, 11.4, 12.25], [13.18, 9.24, 13.65], [11.63, 10.59, 12.11], [4.15, 8.07, 0.86], [1.9, 12.44, 11.9], [11.93, 13.05, 12.41], [1.58, 2.93, 8.66], [10.44, 5.37, 11.19], [9.93, 11.74, 4.4], [0.18, 4.17, 10.31], [11.33, 12.87, 6.31], [8.8, 13.05, 9.48], [10.25, 9.41, 5.42], [13.18, 4.76, 1.52], [9.17, 10.31, 12.33], [11.13, 6.07, 0.59], [5.33, 12.22, 8.38], [8.37, 1.0, 4.82], [2.24, 6.04, 3.22], [5.29, 6.01, 5.97], [13.74, 13.98, 3.52], [3.75, 4.04, 8.96], [3.43, 6.5, 9.28], [4.65, 3.44, 3.39], [5.61, 7.61, 4.0], [4.69, 7.39, 11.24]], "Te": [[1.97, 0.37, 9.04], [14.0, 7.32, 2.53], [2.26, 13.13, 3.14], [0.88, 6.75, 9.8], [12.38, 6.67, 12.39], [6.91, 2.0, 0.4], [6.19, 13.61, 3.69], [1.41, 5.78, 5.92], [11.84, 5.65, 7.57], [2.62, 2.56, 13.0], [12.66, 14.08, 10.01], [11.78, 10.06, 9.53], [5.26, 11.91, 0.51], [9.36, 4.51, 13.42], [6.89, 9.77, 4.79], [11.23, 1.47, 6.53], [7.33, 3.53, 4.22], [12.73, 9.02, 6.3], [1.47, 3.33, 2.36], [10.03, 0.68, 2.59], [4.21, 8.07, 7.35], [5.88, 5.22, 12.32], [9.79, 0.35, 12.68], [8.69, 10.43, 0.84], [1.68, 10.46, 10.02], [13.73, 0.02, 14.01], [7.65, 12.45, 7.2], [10.06, 7.5, 3.6], [12.48, 2.5, 13.51], [3.58, 11.68, 6.53], [3.44, 8.94, 3.25], [12.02, 11.18, 2.77], [13.96, 12.73, 5.99], [12.01, 3.76, 3.75], [6.41, 6.89, 1.57], [5.53, 0.92, 11.3], [1.05, 11.08, 0.15], [2.36, 6.25, 0.13]]}}, "density": {"method": "The volume that VASP's r²SCAN+rVV10 gave after the learned potential's quench.", "known_error": "It was about 4% under the measured density in 32 chalcogenide glasses and films.", "g_per_cm3": 5.45}, "thermal_conductivity": {"method": "Calculated by the harmonic theory of Allen and Feldman, in r²SCAN+rVV10 without spin, by our plane-wave PAW DFT code. That relaxed the cell's atoms again at its volume, to 0.003 eV/Å, and found its force constants by perturbation theory, at 300 eV and Γ. They were interpolated to 4×4×4 wavevectors. The long-ranged forces of the Born charges are left out in this cell, where the filled and empty levels at that k-point, which may be a defect's, lie within 0.5 eV, and the levels there are smeared by 0.05 eV. A mode's diffusivity sums its couplings to the others by the heat flux, and we gave that sum's delta function a Gaussian's standard deviation of 0.38 meV, which is four spacings of the lower half of the modes. The modes have Bose–Einstein statistics, and the structure is frozen at every temperature. Anharmonicity, the long free paths of sound waves, any electrons' heat and a film's interfaces are left out.", "known_error": "It usually reads low, and it failed its check on changes. For about 35 chalcogenide glasses and films at room temperature, it gave a median of about 0.75 of the measured value, and 0.6 to 1.15 for eight in ten. Most bulk selenides read about 0.7, as did Ge₂Sb₂Te₅, the best-measured film, while one laboratory's films and two Te-rich glasses mostly read high. It followed the changes among bulk Ge–Ga–Se glasses, but among like tellurides it did worse than assuming none. Other temperatures are unchecked, and many such glasses soften or crystallise below 600 K.", "at_300_k_w_per_m_k": 0.173, "along_x_y_and_z_at_300_k_w_per_m_k": [0.171, 0.173, 0.176], "by_temperature_w_per_m_k": {"100 K": 0.158, "150 K": 0.167, "200 K": 0.171, "250 K": 0.172, "300 K": 0.173, "400 K": 0.175, "500 K": 0.175, "600 K": 0.175}}, "run_times": ["r²SCAN+rVV10 relaxation, perturbation theory and Allen–Feldman sums in our DFT code (97 atoms): 793 s on 16 vCPUs (AMD EPYC)."]}